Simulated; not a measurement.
{"what": "the Ga 2p and N 1s XPS lines at a defect", "defect": "a dangling bond on Ga, backed by three N", "place": "0.7 Å into the GaN from interface 1, the Ga face, (0001), of GaN under HfO₂", "stack": "HfO₂ on GaN(0001)", "series": ["XPS lines: the dangling bonds of one stack, in a stack of HfO₂ on GaN(0001)"], "model": "The clean cell has 263 atoms and is 11.5 × 11.5 Å in the plane. It repeats 13 Å of GaN and 10 Å of amorphous HfO₂, with no vacuum. The cell is a periodic stack of 13 Å of GaN(0001), at its own r²SCAN lattice in the plane, and 10 Å of amorphous HfO₂, of about 9.7 g/cm³. The channel's two faces have 14 Ga–O, 12 N–Hf, 3 N–H and 1 Ga–H bonds. The film has just enough oxygen to close every shell. The learned potentials NEP89 and PET-MAD melted the film and cooled it over about 110 ps, with restraints that kept the faces' chosen bonds, the layers and a small dipole, and kept it from crystallising. It was chosen from several such quenches for a clean gap and a weak field in the channel, in r²SCAN. r²SCAN made and undid 12 defects in it, to let it settle, and relaxed its atoms and its period. A real interface has many local structures, and this is only one model.", "method": "XPS binding energies by ΔSCF in VASP 6.6.1, with plane waves to 420 eV and PAW potentials, in the screened hybrid HSE06, the meta-GGA r²SCAN and the GGA PBEsol, each self-consistent. A binding energy is the total energy with one core electron taken from one atom, less the ground state's, with the atoms held. The valence electrons relax about the hole. The hole is spherical and has no spin, and the other core electrons are frozen, so there are no multiplets, spin–orbit splittings, satellites or widths. The structures were relaxed beforehand in our DFT code's HSE06. The runs have the one k-point (¼, ¼, ¼). The electron leaves the cell, and the hole's periodic images are removed by this study's own solution of Komsa and Pasquarello's model, with the layers' calculated optical permittivities. That leaves a lone hole at its nearest interface, with the thick layer on each side going on for ever, and with any layer of under 8.5 Å between them as it is. No layer has free carriers. The defect has the lowest form that a search found near its site, from starts that were built by rule or proposed by learned potentials. It's named as it was built, and its bonds show what it became. Only a few of the added and near atoms have a hole. Most near ones were picked for a bond to an added atom or for the largest change of their potential in our DFT code, so they aren't typical. Each charge has the spin that a search for lower electronic states found in our DFT code, and keeps it with the hole. Of the charges that stayed at the defect, those given are up to three that HSE06 has lowest as the Fermi level crosses the gap of GaN, with the one at its top, and the neutral one of a bare O vacancy. None under −4 was tried, and those over +4 only for some impurities and added protons. The defect's own images are removed by that model too, with static permittivities, and its cell is lined up with the clean stack at the far atoms. The PAW files are Ga_d, H, Hf_sv_GW, N and O. VASP's warning from BRMIX comes once, as a charged cell's run starts from neutral atoms' densities, and is harmless there. Where mixing didn't settle, a run went on by direct minimisation, and any error from FEXCP is that first try's.", "known_errors": "Against measurements, this study's HSE06 values (r²SCAN's at metals) were off on average by 0.32 eV (28.4%) in 55 shifts of atoms at interfaces or defects (with the right sign in 50 of the 51 of 0.3 eV or more), 0.33 eV (12.1%) in 16 shifts between layers (with the right sign in 16 of the 16 of 0.3 eV or more) and 0.42 eV (42% of a typical shift of 1 eV) in 38 lines counted from another element's or from a metal's Fermi level. Our marks are 25% with nine right signs in ten for each of the first two groups, and 0.5 eV for the third. By those, the first misses. Without GeO₂'s values, whose miss led us to change Ge's PAW file, the first group was 0.29 eV (26.6%) off, and the first misses. 49 more measured values have no calculated one. A measured peak's assignment to a bonding is itself often inferred, and some were measured on another shell, as Ga's and Ge's 3d. Of the shifts in the first two groups, Ga's 6 were 0.39 eV (55%) off, too small. As a test of the frozen core, HSE06's shifts between gas molecules were set against all-electron ΔSCF in PySCF: Ga 2p was, on average over 2 shifts, 0.08 eV (5%) too large; N 1s was, on average over 5 shifts, 0.07 eV (2%) off. In r²SCAN, a cell of twice the area moved six shifts in three clean stacks by up to 0.04 eV (4% of a shift of 1 eV), and a 4 × 4 mesh of k-points by up to 0.01. A shift between two layers includes this model's interface dipole. Its error can only be judged from the band offsets, which have the functional's own error too. In our DFT code's HSE06 its barrier for holes from GaN into amorphous HfO₂, at its (0001) face, is 0.45 eV (75%) over the median of 5 laboratories' measurements, which span 1.1 eV. In our DFT code's HSE06 its barrier for holes from GaN into amorphous HfO₂, at its (000-1) face, is 0.71 eV (51%) under one laboratory's measurement. Over this study's defects the size checks average 0.02, 0.03 and 0.07 eV at charges 0, ±1 and ±2 (about 9, 3 and 6% of the initial-state changes), though far-reaching forms have none. At ±3 and ±4, where few have one, the correction for the defect's images averages 0.4 eV (25%). No higher charge has one, so those are the least sure. ", "notes": ["An unpaired electron splits the lines of the atoms that it lies on, and the values are of the mean."], "conventions": "A shift is positive where the binding energy is higher, and counts from a layer's mean line in the clean stack: Ga 2p and N 1s from that of the GaN. A mean line is that of the layer's regular inner atoms, with their mean initial state and the mean screening of up to three of them. A shift's initial-state part is that of the core's Kohn–Sham level in the ground state, and its final-state part is the rest, which comes from how the hole is screened. Each binding energy is calculated as a difference from the same line in a gas, and put on an absolute scale by the measured N 1s at 405.56 eV in NH₃ (as given in Huang, J. Chem. Theory Comput., 20, 7990, 2024). A shift uses no measured value. The valence edge of GaN is its bulk's, at the layer's middle in the clean stack, in each functional's own bands, and a crystal's includes spin–orbit coupling. Its distance from this cell's last filled level is our DFT code's, with r²SCAN's for PBEsol. A measurement from the Fermi level is higher by that level's height over the edge. An IAO charge is an atom's charge in our DFT code's intrinsic atomic orbitals, in HSE06, without the hole. Atoms keep their numbers in the clean stack. A depth counts from the plane that divides two layers, which an interface's own atoms can lie on either side of. Interface 1 is the Ga face, (0001), of GaN under HfO₂. Interface 2 is the N face, (000-1), of GaN under HfO₂. Added atoms follow the last. A change is an atom's binding energy with the defect, less its own in the clean stack. Places in Å count from the defect's centre, with z across the layers. A size check is what a cell of twice the area, relaxed again, would add to a line's initial-state part, going by the potential at that atom in our DFT code's HSE06. The values don't include it.", "mean_lines_of_the_clean_stack": [{"line": "Ga 2p", "layer": "GaN", "inner_atoms": 45, "of_which_a_hole_counts_in_the_mean": 1, "shift_eV": "the zero", "Ga 2p binding energy from the valence edge of GaN, less that of gaseous GaCl₃ from the vacuum, eV": {"HSE06": -11.13, "r²SCAN": -10.54, "PBEsol": -10.23}, "standard_deviation_of_their_initial_state_shifts_in_PBEsol_eV": 0.06, "slope_of_the_layer's_initial_state_shifts_along_z_in_PBEsol_eV_per_nm": 0.14, "part of the line that is screening by the other layers, in the continuum model, eV": 0.01}, {"line": "N 1s", "layer": "GaN", "inner_atoms": 45, "of_which_a_hole_counts_in_the_mean": 1, "shift_eV": "the zero", "N 1s binding energy from the valence edge of GaN, eV": {"HSE06": 395.26, "r²SCAN": 395.72, "PBEsol": 396.18}, "standard_deviation_of_their_initial_state_shifts_in_PBEsol_eV": 0.05, "slope_of_the_layer's_initial_state_shifts_along_z_in_PBEsol_eV_per_nm": 0.14, "part of the line that is screening by the other layers, in the continuum model, eV": 0.01}], "the_same_atoms_in_the_clean_stack": [{"atom": "Ga150", "place": "0.8 Å into the GaN from interface 1", "bonds_angstrom": {"H165": 1.558, "N134": 1.972, "N132": 1.977, "N135": 1.987}, "iao_charge": 0.67, "Ga 2p shift, eV": {"HSE06": -0.21, "r²SCAN": -0.18, "PBEsol": -0.19}, "parts_of_PBEsol's_shift_eV": {"initial_state": -0.18, "final_state": -0.01}}, {"atom": "N135", "place": "1.5 Å into the GaN from interface 1", "bonds_angstrom": {"Ga144": 1.914, "Ga136": 1.945, "Ga120": 1.964, "Ga150": 1.987}, "iao_charge": -0.86, "N 1s shift, eV": {"HSE06": 0.04, "r²SCAN": 0.04, "PBEsol": 0.04}, "parts_of_PBEsol's_shift_eV": {"initial_state": 0.03, "final_state": 0.01}}], "with_the_defect": [{"charge": "+1", "net_spin_moment_mu_B": 0, "Fermi levels at which our DFT code's HSE06 has it lowest of the charges that stayed at the defect, in eV over the valence edge of GaN where that layer comes nearest, in a gap of 3.21 eV": [0.0, 2.87], "place": "1.2 Å into the GaN from interface 1", "atoms_with_a_hole": [{"atom": "Ga150", "which": "0.0 Å from the defect's centre", "place": "1.2 Å into the GaN from interface 1", "bonds_angstrom": {"N134": 1.873, "N132": 1.874, "N135": 1.882}, "bond_angles_degrees": [117, 118, 119], "iao_charge": 0.96, "Ga 2p shift, eV": {"HSE06": 1.38, "r²SCAN": 1.29, "PBEsol": 1.23}, "parts_of_PBEsol's_shift_eV": {"initial_state": 1.25, "final_state": -0.02}, "change_eV": {"HSE06": 1.59, "r²SCAN": 1.47, "PBEsol": 1.42}, "parts_of_PBEsol's_change_eV": {"initial_state": 1.44, "final_state": -0.02}, "size_check_eV": 0.01}, {"atom": "N135", "which": "1.9 Å from the defect's centre", "place": "1.5 Å into the GaN from interface 1", "bonds_angstrom": {"Ga150": 1.882, "Ga144": 1.934, "Ga136": 1.969, "Ga120": 2.035}, "iao_charge": -0.86, "N 1s shift, eV": {"HSE06": 0.82, "r²SCAN": 0.79, "PBEsol": 0.75}, "parts_of_PBEsol's_shift_eV": {"initial_state": 0.79, "final_state": -0.04}, "change_eV": {"HSE06": 0.79, "r²SCAN": 0.75, "PBEsol": 0.71}, "parts_of_PBEsol's_change_eV": {"initial_state": 0.76, "final_state": -0.05}, "size_check_eV": 0.0}], "near_atoms_angstrom": {"Ga150": [0.0, 0.0, 0.0], "N134": [1.33, -1.28, -0.28], "N132": [-1.79, -0.48, -0.27], "N135": [0.49, 1.8, -0.24], "N105": [0.01, 0.01, -2.84], "Ga117": [-1.8, -0.5, -2.28], "Ga119": [1.35, -1.29, -2.28], "Ga120": [0.48, 1.82, -2.27], "Ga144": [-0.91, 3.01, 0.33], "Ga149": [0.82, -3.04, 0.45], "Ga139": [3.1, -0.69, 0.26], "Ga146": [-2.22, -2.28, 0.3], "Ga147": [-3.14, 0.82, 0.43], "Ga136": [2.28, 2.31, 0.41], "O164": [0.4, -2.8, 2.21], "N126": [-2.63, 2.53, -0.33], "N131": [-0.9, -3.56, -0.32]}, "PBEsol's initial-state changes of the near atoms' lines, with no hole, eV": {"Ga150 2p": 1.44, "N134 1s": 0.66, "N132 1s": 0.73, "N135 1s": 0.76, "N105 1s": 0.5, "Ga117 2p": 0.48, "Ga119 2p": 0.45, "Ga120 2p": 0.49, "Ga144 2p": 0.34, "Ga149 2p": 0.32, "Ga139 2p": 0.3, "Ga146 2p": 0.3, "Ga147 2p": 0.3, "Ga136 2p": 0.3, "O164 1s": 0.24, "N126 1s": 0.27, "N131 1s": 0.27}}, {"charge": "0", "net_spin_moment_mu_B": 1, "hirshfeld_spins_in_dft's_HSE06": {"Ga150": 0.53}, "Fermi levels at which our DFT code's HSE06 has it lowest of the charges that stayed at the defect, in eV over the valence edge of GaN where that layer comes nearest, in a gap of 3.21 eV": [2.88, 3.21], "place": "0.7 Å into the GaN from interface 1", "atoms_with_a_hole": [{"atom": "Ga150", "which": "0.0 Å from the defect's centre", "place": "0.7 Å into the GaN from interface 1", "bonds_angstrom": {"N134": 1.989, "N132": 1.993, "N135": 2.003}, "bond_angles_degrees": [106, 107, 107], "iao_charge": 0.58, "Ga 2p shift, eV": {"HSE06": -0.19, "r²SCAN": -0.21, "PBEsol": -0.2}, "parts_of_PBEsol's_shift_eV": {"initial_state": -0.07, "final_state": -0.13}, "change_eV": {"HSE06": 0.01, "r²SCAN": -0.04, "PBEsol": -0.01}, "parts_of_PBEsol's_change_eV": {"initial_state": 0.11, "final_state": -0.12}, "size_check_eV": 0.0}, {"atom": "N135", "which": "2.0 Å from the defect's centre", "place": "1.5 Å into the GaN from interface 1", "bonds_angstrom": {"Ga144": 1.912, "Ga136": 1.942, "Ga120": 1.969, "Ga150": 2.003}, "iao_charge": -0.85, "N 1s shift, eV": {"HSE06": -0.06, "r²SCAN": -0.05, "PBEsol": -0.03}, "parts_of_PBEsol's_shift_eV": {"initial_state": 0.07, "final_state": -0.1}, "change_eV": {"HSE06": -0.09, "r²SCAN": -0.09, "PBEsol": -0.07}, "parts_of_PBEsol's_change_eV": {"initial_state": 0.05, "final_state": -0.12}, "size_check_eV": 0.0}], "near_atoms_angstrom": {"Ga150": [0.0, 0.0, 0.0], "N134": [1.32, -1.28, -0.75], "N132": [-1.78, -0.48, -0.77], "N135": [0.51, 1.79, -0.75], "Ga144": [-0.88, 2.98, -0.18], "Ga149": [0.83, -3.03, -0.05], "Ga139": [3.07, -0.71, -0.23], "Ga146": [-2.21, -2.27, -0.2], "Ga147": [-3.11, 0.78, -0.08], "Ga136": [2.26, 2.29, -0.09], "Ga117": [-1.75, -0.5, -2.72], "Ga119": [1.32, -1.28, -2.71], "Ga120": [0.48, 1.77, -2.71], "N105": [0.02, 0.0, -3.37], "O164": [0.4, -2.89, 1.72], "O159": [-1.01, 2.92, 1.75], "O154": [3.24, -0.53, 1.64]}, "PBEsol's initial-state changes of the near atoms' lines, with no hole, eV": {"Ga150 2p": 0.11, "N134 1s": 0.01, "N132 1s": 0.03, "N135 1s": 0.05, "Ga144 2p": 0.01, "Ga149 2p": 0.0, "Ga139 2p": 0.0, "Ga146 2p": 0.0, "Ga147 2p": 0.0, "Ga136 2p": 0.0, "Ga117 2p": 0.02, "Ga119 2p": 0.01, "Ga120 2p": 0.02, "N105 1s": 0.01, "O164 1s": 0.04, "O159 1s": 0.02, "O154 1s": 0.01}}], "agreement_of_the_functionals_on_the_changes": {"margin": 0.1, "all methods": {"on_each_atom's_sign": {"agree": 2, "disagree": 0, "too_close_to_tell": 2}, "on_each_pair's_order": {"agree": 5, "disagree": 0, "too_close_to_tell": 1}}, "r²SCAN against HSE06": {"on_each_atom's_sign": {"agree": 2, "disagree": 0, "too_close_to_tell": 2}, "on_each_pair's_order": {"agree": 5, "disagree": 0, "too_close_to_tell": 1}, "mean_difference": -0.0525, "mean_absolute_difference_as_percent_of_the_mean_size": 8.5, "mean_absolute_difference_in_changes_between_atoms_as_percent_of_their_mean_size": 6.4}, "PBEsol against HSE06": {"on_each_atom's_sign": {"agree": 2, "disagree": 0, "too_close_to_tell": 2}, "on_each_pair's_order": {"agree": 5, "disagree": 0, "too_close_to_tell": 1}, "mean_difference": -0.0625, "mean_absolute_difference_as_percent_of_the_mean_size": 11.7, "mean_absolute_difference_in_changes_between_atoms_as_percent_of_their_mean_size": 10.8}}, "median minutes for one hole on 32 CPUs, with each functional starting from the last one's orbitals": {"PBEsol": 10.4, "r²SCAN": 9.1, "HSE06": 78.1}, "run_times": ["single points of the ground state in VASP, in PBEsol, then r²SCAN, then HSE06, 3 runs (262 to 263 atoms): 6,836 to 10,583 s each on 32 vCPUs (AMD EPYC, Intel Xeon).", "single points with a core hole in VASP, in PBEsol, then r²SCAN, then HSE06, 8 runs (262 to 263 atoms): 4,440 to 10,089 s each on 32 vCPUs (AMD EPYC, Intel Xeon).", "single points with a core hole in VASP, in PBEsol, then r²SCAN, 2 runs (262 atoms): 1,100 to 1,751 s each on 32 vCPUs (AMD EPYC, Intel Xeon)."]}